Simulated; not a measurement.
{"formula": "MgCoRhGa", "space_group": "F-43m", "property": "plasma frequency and Fermi velocity", "method": {"name": "r²SCAN", "program": "The DFT code and BoltzTraP2 26.3.1", "known_error": "In our tests on 28 metals, its plasma frequencies missed the measured ones by 13% in the median and were mostly too high, most of all in the magnets Fe and FeSn, at 1.7 and 2.6 times the measured."}, "notes": ["BoltzTraP2 interpolated the bands from 213 irreducible k-points. The sums over the Fermi surface are at 300 K, without spin–orbit coupling, averaged over magnetic domains. The plasma frequency is Drude's, unscreened. All electrons are taken to have one mean free path λ, which isn't calculated. Correlations that make electrons heavier are left out.", "These are the figures of the magnetic order that is given, and can change much with that order.", "The remaining notes are on the crystal's structure and ground state.", "r²SCAN puts the magnetic metals Cr, Fe and Co too low in energy beside many of their compounds, so one that has been made can seem unstable, most of all where that element is among its competing phases.", "r²SCAN can give a metal moments that are too large, or that the real one lacks, and can choose the wrong order."], "values": {"plasma_frequency_eV": 4.68, "rms_fermi_velocity_1e5_m_per_s": 6.61, "resistivity_times_mean_free_path_1e-16_ohm_m2": 15.0}, "structure": {"cell": {"a": 5.993}, "sites": [["Mg", "4a", 0, 0, 0], ["Co", "4c", 0.25, 0.25, 0.25], ["Rh", "4d", 0.75, 0.75, 0.75], ["Ga", "4b", 0.5, 0.5, 0.5]], "relaxed_in": "r²SCAN", "starting_structure": "a calculated one from the Open Quantum Materials Database"}, "ground_state": {"method": "r²SCAN", "program": "dft", "energy_above_hull_meV_per_atom": 82, "magnetic_order": "antiferromagnetic"}, "notes_on_the_results": {"notes": ["On their own k-mesh, these sums have 0.26 states per eV and atom at the Fermi level."]}, "run_times": {"this_property": ["r²SCAN single point with band energies, 3 runs (8 atoms, 864 k-points, spin-polarised): from 19 s (bands at 98 k-points) to 41 s (bands at 320 k-points) on 16 vCPUs (AMD EPYC), summing to 87 s.", "BoltzTraP2, band interpolation and Boltzmann transport, 2 runs (8 atoms, 10 bands): 8 s (213 irreducible k-points) and 9 s (98 irreducible k-points) on 4 vCPUs (Intel Xeon).", "Together these used 24 vCPU-minutes."]}}